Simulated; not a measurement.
{"formula": "Cs2MoBrCl5", "space_group": "I4mm", "property": "band gap", "method": {"name": "HSE06, without phonons or spin–orbit coupling", "program": "dft", "known_error": "In our one test on a magnet of a 4d or 5d metal HSE06's gap was about 2 eV wider than the measured one, and in 44 magnetic insulators of 3d metals it missed by 0.7 eV on average."}, "notes": ["Whether the gap is direct is judged in the zone of the magnetic cell, which is twice as large as the crystal's primitive cell and folds its bands.", "An atomic sphere holds only a third to three quarters of a 4d or 5d ion's spin.", "The remaining notes are on the crystal's structure and ground state.", "r²SCAN+U+rVV10 can choose the wrong magnetic order, or give one to a crystal that really has none."], "caution": "The crystal's structure or ground state is in some doubt; see the notes after the results.", "structure": {"cell": {"a": 7.219, "c": 10.492}, "sites": [["Cs", "4b", 0, 0.5, 0], ["Mo", "2a", 0, 0, 0.2505], ["Br", "2a", 0, 0, 0.0036], ["Cl", "2a", 0, 0, 0.4831], ["Cl", "8c", 0.2338, 0.2338, 0.2499]], "relaxed_in": "r²SCAN+U+rVV10 (U = 2.7 eV on Mo)", "starting_structure": "a calculated one from the Alexandria database"}, "values": {"band_gap_eV": 1.49, "gap_type": "direct", "least_direct_gap_eV": 1.49, "sizes_of_the_largest_moments_within_atomic_spheres_μB": {"Mo": 1.39}}, "ground_state": {"method": "r²SCAN+U+rVV10", "program": "dft", "energy_above_hull_meV_per_atom": 1, "band_gap_eV": 1.2, "magnetic_order": "antiferromagnetic"}, "notes_on_the_results": {"notes": ["The remaining notes are on the crystal's structure and ground state.", "The gap in r²SCAN+U+rVV10 may be too narrow, but a U on Mo or W can also open a gap in a crystal that is really a metal."]}, "run_times": {"this_property": ["HSE06 single point with band energies (18 atoms, 18 k-points, bands at 6 k-points, spin-polarised): 1.9 min on 16 vCPUs (Intel Xeon).", "HSE06 single point with band energies (18 atoms, 18 k-points, bands at 6 k-points, spin-polarised): 62 s on 32 vCPUs (Intel Xeon).", "PBEsol+U single point, 2 runs (18 atoms, 4 k-points, spin-polarised): 11 to 14 s each on 4 vCPUs.", "PBEsol+U search for the lowest filling of the orbitals (18 atoms, 4 k-points, spin-polarised, light settings): 57 s on 4 vCPUs (Intel Xeon).", "Together these used 69 vCPU-minutes."]}}